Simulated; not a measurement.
{"formula": "Fe3AuO", "space_group": "Cmcm", "property": "relaxed structure and formation energy", "method": {"name": "r²SCAN", "program": "our DFT code", "known_error": "On magnetic metals in our tests, it missed measured formation enthalpies by 0.08 eV per atom and volumes by 2% on average. Its competing phases and elements may have used any of our builds. Put on one zero, their energies agreed within 0.13 meV per atom in nine of ten, but about one magnetic run in fifty ended in another state."}, "notes": ["The values with spin–orbit coupling rest on a further run, with no atom moved and the spins started along c. All the others leave it out. In our tests on six compounds, our DFT code and VASP differed by 0.01 eV per atom on average in the coupling's effect on the formation energy.", "The hull is built from a list of measured and predicted phases of these elements, in the same method. Most of those were relaxed by a learned potential and then loosely by DFT, which in a few left the potential's cell as it was.", "In our tests the cohesive energies of 22 transition metals missed by 0.4 eV per atom on average, and a compound carries its elements' errors in proportion.", "The states at the Fermi level are averaged over about 0.1 eV.", "A label such as Fe1 counts that element's sites, in the structure's order.", "The formation energy is relative to ferromagnetic bcc Fe, fcc Au and O₂ molecules.", "Our list of phases has no other structure of this formula, so none was compared.", "r²SCAN can give a metal moments that are too large, or that the real one lacks, and can choose the wrong order.", "r²SCAN puts the magnetic metals Cr, Fe and Co too low in energy beside many of their compounds, so this crystal's energy above the hull may be too high."], "values": {"formation_energy_eV_per_atom": -0.343, "energy_above_hull_meV_per_atom": 230, "cohesive_energy_eV_per_atom": 4.39, "band_gap_eV": 0.0, "states_at_fermi_level_per_eV_per_atom": 0.35, "unenhanced_sommerfeld_coefficient_mJ_per_K2_per_mol_of_atoms": 0.83, "density_g_per_cm3": 10.14, "volume_Å3_per_atom": 12.46, "magnetic_order": "ferromagnetic", "kind_of_order_is_decided_in_this_method": true, "net_moment_μB_per_formula_unit": 9.6, "formation_energy_with_spin_orbit_eV_per_atom": -0.357, "band_gap_with_spin_orbit_eV": 0.0, "states_at_fermi_level_with_spin_orbit_per_eV_per_atom": 0.35, "dimensions_of_bonding": 3, "is_polar": false, "nearest_neighbours_Å": {"Fe–O": 2.04, "Fe–Au": 2.61}, "neighbours": {"Fe1": "2 O at 2.20 Å (179° apart), 3 Au (1 at 2.73 and 2 at 2.76 Å) and 6 Fe (2 at 2.77 and 4 at 2.81 Å)", "Fe2": "2 O at 2.04 Å (85° apart), 6 Fe (2 at 2.60, 2 at 2.77 and 2 at 2.81 Å) and 3 Au (1 at 2.61 and 2 at 2.70 Å)", "Au": "9 Fe at 2.61 to 2.76 Å and 2 Au at 2.77 Å", "O": "6 Fe (4 at 2.04 and 2 at 2.20 Å) [OFe₆ octahedron, angles 83 to 97°]"}, "lowest_mixture_of_other_formulas": [{"formula": "Fe", "share_of_atoms": 0.45}, {"formula": "Fe3O4", "space_group": "Fd-3m", "share_of_atoms": 0.35, "formation_energy_eV_per_atom": -1.639, "structure_is_from": "the Materials Project"}, {"formula": "Au", "share_of_atoms": 0.2}], "energy_above_that_mixture_meV_per_atom": 230, "lower_form_from_the_search_of_magnetic_orders": {"space_group": "Amm2", "cell": {"a": 9.006, "b": 2.752, "c": 10.187}, "sites": [["Fe", "2a", 0, 0, 0], ["Fe", "2b", 0.5, 0, 0.007], ["Fe", "4c", 0.2185, 0, 0.6398], ["Fe", "4c", 0.2726, 0, 0.35], ["Au", "2a", 0, 0, 0.2664], ["Au", "2b", 0.5, 0, 0.7382], ["O", "4c", 0.2814, 0, 0.9989]]}}, "structure": {"cell": {"a": 2.77, "b": 10.223, "c": 8.804}, "sites": [["Fe", "4c", 0, 0.0011, 0.25], ["Fe", "8f", 0, 0.3549, 0.528], ["Au", "4c", 0, 0.2677, 0.25], ["O", "4a", 0, 0, 0]], "relaxed_in": "r²SCAN", "before_relaxation": {"source": "a calculated one from the Alexandria database", "space_group": "C222_1", "cell": {"a": 3.168, "b": 10.775, "c": 8.597}, "sites": [["Fe", "4b", 0, 0.0315, 0.25], ["Fe", "8c", 0.0005, 0.3624, 0.4525], ["Au", "4b", 0, 0.7382, 0.25], ["O", "4a", 0.0419, 0, 0]]}}, "notes_on_the_results": {"notes": ["DFT reaches this structure both by itself and after a learned potential has taken the relaxation's first steps. No distortion of lower symmetry was looked for, except any that an order of spins or orbitals brings, so the crystal may be unstable against one.", "The crystal's relaxation began in space group C222_1 with 10 atoms in the primitive cell, and ended within 0.03 Å of the higher symmetry of space group Cmcm.", "The search of magnetic orders also led to another form, with space group Amm2 and 12.62 Å³ per atom, which is 10 meV per atom lower, and which the energy above the hull doesn't count. That form is ferromagnetic, with moments of up to 3.23 μB within atomic spheres.", "Neighbours in that form: Fe1 has 2 O at 2.53 Å, 3 Au (1 at 2.71 and 2 at 2.75 Å) and 6 Fe (2 at 2.75 and 4 at 2.79 Å). Fe2 has 2 O at 1.97 Å (175° apart), 3 Au (2 at 2.73 and 1 at 2.74 Å) and 2 Fe at 2.75 Å. Fe3 has 2 O at 2.07 Å (83° apart), 6 Fe (2 at 2.59, 2 at 2.75 and 2 at 2.79 Å) and 3 Au at 2.73 Å. Fe4 has 2 O at 2.05 Å (84° apart), 4 Fe (2 at 2.59 and 2 at 2.75 Å) and 3 Au (1 at 2.60 and 2 at 2.72 Å). Au1 and Au2 have 9 Fe at 2.60 to 2.75 Å and 2 Au at 2.75 Å. O has 6 Fe (5 at 1.97 to 2.07 and 1 at 2.53 Å) [OFe₆ octahedron, uneven bonds, angles 74 to 104°].", "The other values and the later notes are of the crystal, and not of that form."]}, "run_times": {"relaxation_and_ground_state": ["The learned potential PET-OMat, first guess at the structure, which DFT may not use (10 atoms): 14 s on 4 vCPUs (AMD EPYC).", "Our DFT code, r²SCAN single point, 6 runs: from 13 s (10 atoms, 432 k-points, light settings) to 38 s (10 atoms, 288 k-points, spin-polarised, light settings) on 4 vCPUs (AMD EPYC), summing to 2.9 min.", "Our DFT code, r²SCAN single point, 15 runs (spin-polarised): from 8 s (10 atoms, 480 k-points, light settings) to 74 s (20 atoms, 360 k-points) on 16 vCPUs, summing to 5.8 min.", "Our DFT code, r²SCAN relaxation, 10 runs (spin-polarised): from 9 s (10 atoms, 144 k-points, 4 steps) to 1.7 min (10 atoms, 324 k-points, 12 steps) on 16 vCPUs (AMD EPYC), summing to 8.8 min.", "Our DFT code, r²SCAN single point, 5 runs (spin-polarised, light settings): from 23 s to 48 s (both of those: 20 atoms, 216 k-points) on 16 vCPUs (AMD EPYC), summing to 2.6 min.", "Our DFT code, r²SCAN single point (20 atoms, 360 k-points, spin-polarised): 6.5 min on 32 vCPUs (AMD EPYC).", "Our DFT code, r²SCAN relaxation (20 atoms, 162 k-points, spin-polarised, 16 steps): 25 min on 16 vCPUs (AMD EPYC).", "Our DFT code, r²SCAN single point, with its SCF unconverged (20 atoms, 360 k-points, spin-polarised): 11 min on 16 vCPUs (AMD EPYC).", "Our DFT code, r²SCAN single point with band energies (10 atoms, 800 k-points, bands at 318 k-points, spin-polarised): 45 s on 16 vCPUs (AMD EPYC).", "Our DFT code, r²SCAN single point with density of states (10 atoms, 192 k-points, 1,536-point k-mesh for the density of states, spin-polarised): 17 s on 16 vCPUs (AMD EPYC).", "Our DFT code, r²SCAN+SOC single point with density of states (10 atoms, 192 k-points, 1,536-point k-mesh for the density of states): 30 s on 16 vCPUs (AMD EPYC).", "Together these used 18 vCPU-hours."]}}